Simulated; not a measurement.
{"formula": "GaRh2Se4", "space_group": "Fd-3m", "property": "band gap", "method": {"name": "HSE06, without phonons or spin–orbit coupling", "program": "dft", "known_error": "In our tests HSE06 closed several narrow gaps, of up to 0.3 eV, and an optical one of 0.75 eV. A zero can also be false where the real crystal has a lower symmetry."}, "notes": ["The calculation keeps the crystal's symmetry, so it could miss a gap that needs orbitals or charges to order, or atoms to pair."], "structure": {"origin_choice": 2, "cell": {"a": 10.596}, "sites": [["Ga", "8a", 0.125, 0.125, 0.125], ["Rh", "16d", 0.5, 0.5, 0.5], ["Se", "32e", 0.2645, 0.2645, 0.2645]], "relaxed_in": "r²SCAN", "starting_structure": "a calculated one from the Alexandria database"}, "values": {"band_gap_eV": 0.0}, "ground_state": {"method": "r²SCAN", "program": "dft", "energy_above_hull_meV_per_atom": 48, "band_gap_eV": 0.0, "magnetic_order": "none"}, "notes_on_the_results": {"notes": ["The valence and conduction bands overlap, by at least 0.60 eV."]}, "run_times": {"this_property": ["HSE06 single point with band energies (14 atoms, 4×4×4 k-mesh, bands at 2 k-points): 34 s on 16 vCPUs (AMD EPYC).", "HSE06 single point (14 atoms, 4×4×4 k-mesh): 25 s on 16 vCPUs (AMD EPYC).", "Together these used 16 vCPU-minutes."]}}